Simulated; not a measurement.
{"formula": "CeS2", "space_group": "Pnma", "property": "magnetic moments under pressure", "method": {"name": "r²SCAN, from cells of slightly less and more volume with the shape and atoms relaxed, at 0 K", "program": "dft", "known_error": "In our tests of r²SCAN on three strongly magnetic metals, the net moment's fall with pressure was within 12% of the measured one in two of them, but three times too small in YFe₂, and in 29 crystals whose d ln m/d ln V was 1 or more, another meta-GGA found no magnetic order in half, and typically differed by a factor of two in the rest."}, "notes": ["The remaining notes are on the crystal's structure and ground state.", "r²SCAN leaves the 4f electron of trivalent Ce at the Fermi level, which can make an insulator a metal. A partly filled 4f shell has several states in r²SCAN, and a calculation can end in one that is up to 0.1 eV per atom above the lowest.", "r²SCAN can give a metal moments that are too large, or that the real one lacks, and can choose the wrong order."], "caution": "Some of these results are doubtful; see the notes after them.", "structure": {"cell": {"a": 8.08, "b": 16.289, "c": 4.106}, "sites": [["Ce", "8d", 0.1293, 0.1115, 0.2197], ["S", "4c", 0.1018, 0.25, 0.6612], ["S", "4c", 0.3937, 0.25, 0.1459], ["S", "8d", 0.1252, 0.5671, 0.241]], "relaxed_in": "r²SCAN", "starting_structure": "a calculated one from the Materials Project"}, "values": {"log_moment_slope_with_log_volume": 0.14, "hydrostatic_bulk_modulus_GPa": 69.5}, "ground_state": {"method": "r²SCAN", "program": "dft", "energy_above_hull_meV_per_atom": 7, "magnetic_order": "ferromagnetic", "kind_of_order_is_decided_in_this_method": false}, "notes_on_the_results": {"notes": ["With 2% less and more volume (steps of 0.02 in ln V), and the shape and atoms relaxed, in the same magnetic order, the pressure changes by +1.45 and −1.33 GPa, which is a bulk modulus of 69.5 GPa. Each 1% of volume changes a by 0.34%, b by 0.26% and c by 0.40%.", "The integral of the spin density's size, which is 0.37 μB per atom, changes by −0.29% when squeezed and by +0.26% when stretched, so d ln m/d ln V is 0.14. The net moment doesn't change.", "Its elastic constants didn't settle whether the structure is mechanically stable, and these results are for it with its symmetry kept.", "The remaining notes are on the crystal's structure and ground state.", "The magnetic order is undecided, since the lowest states are too close to rank with confidence.", "The ground state's bands, in r²SCAN, touch or overlap only slightly, and that functional can close a real gap."]}, "run_times": {"this_property": ["r²SCAN relaxation in a fixed cell, with its SCF unconverged, 4 runs (24 atoms, 180 k-points, spin-polarised): 6.9 to 13 min each on 16 vCPUs (Intel Xeon), summing to 41 min.", "r²SCAN relaxation in a fixed cell, 4 runs (24 atoms, 180 k-points, spin-polarised): from 13 min (1 step) to 62 min (6 steps) on 32 vCPUs (Intel Xeon), summing to 2.3 h.", "r²SCAN relaxation in a fixed cell, 2 runs (24 atoms, 180 k-points, spin-polarised, 4 steps): 15 min each on 16 vCPUs (Intel Xeon).", "Together these used 93 vCPU-hours."]}}